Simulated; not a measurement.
{"molecule": "Si2Me6", "what": "The cross section and rate for the ionisation of hexamethyldisilane by electrons, with its polarisability, in the gas", "formula": "C6H18Si2", "ligands": {"Me": "methyl", "SiMe3": "trimethylsilyl"}, "about": "Each species is calculated as one molecule in vacuum, in its lowest form found. Molecules are chosen to fill series, and some have never been made.", "series": ["The ions of disilanes, in the gas", "The ions of MMe3(SiMe3), in the gas", "The ions of Si(SiMe3)X3, in the gas", "The ions of SiMe3X, in the gas"], "method": {"structure": "The lowest form found of the neutral, a singlet, from starts that the learned potential OrbMol-v2 proposed. It was relaxed in ωB97X-D3(BJ), in PySCF.", "cross_section": "The binary-encounter-Bethe (BEB) model of Kim and Rudd (Phys. Rev. A 50, 3954), a formula with no fitted constant, on the binding and kinetic energies of Hartree–Fock orbitals from PySCF 2.15.1. Those are in def2-TZVP. The level with the largest share (96%) of the orbital that ωB97X-D3(BJ)'s ion lacks is moved to ωB97M-V's vertical ionisation energy, as is any that lies above that, and the others keep Hartree–Fock's energies, which are often too deep. The rates depend strongly on those levels, so they're rougher than the peak. It's the total over all the ions that a collision gives, but leaves out excitation followed by autoionisation. Orbitals of like energies are listed together. Atoms beyond Ne have that basis uncontracted, and SBKJC core potentials, after Huo and Kim (Chem. Phys. Lett. 319, 576). Ionisation from those cores is left out.", "on_G₀W₀'s_levels": "The same sum, on ωB97X-D3(BJ)'s orbitals in that basis, with their binding energies from PySCF's G₀W₀ (density-fitted, by analytic continuation), and with no level moved. Each estimates a band of the photoelectron spectrum, without spin–orbit coupling, though beyond about 20 eV a real band often breaks up into satellites. Levels that DFT puts deeper than 40 eV only keep DFT's energies, and are marked so. A level's make-up is Löwdin's, in the free atoms' orbitals.", "dipole_and_polarisability": "ωB97M-V without its VV10 term, in PySCF, with all electrons in x2c-TZVPPall and diffuse functions. The polarisability is the electronic part alone, from the dipole in small static fields."}, "checks_against_measurements": ["On 13 measured peak cross sections of main-group molecules (etchants, CO2 and halides of Si, Ga, Ge and Sn), BEB on Hartree–Fock's levels is off by a mean of 1.54 Å² (20.6%), and it misses the limits that were set beforehand (20% in values, 50% in their differences, and 85% of those with the right sign). Its mean signed error is -9.8%, and its largest is 3.71 Å². Its differences between related molecules are 38% off, and 10 of the 11 that are clearly not zero have the right sign. On those 13, BEB on G₀W₀'s levels is off by 22.7%, and misses the limits too. On 7 more (alcohols, oxides of nitrogen and C2H2), which are too few to judge, the two are off by 12.5% and 20.6%, or 16.1% and 19.5% with a rough value for SiMe4.", "The rates, and the cross sections away from the peak, aren't checked.", "On 240 measured photoelectron bands up to 20 eV, of 50 small closed-shell molecules with no metal (matched in order), G₀W₀ is off by a mean of 0.24 eV (1.6%) and at most 1.0 eV, which passes the limit of 3% that was set beforehand. On 58 measured first bands of closed shells, many with heavy atoms, G₀W₀ is off by a mean of 0.15 eV (1.3%) and at most 0.5 eV, which passes the limit of 3% that was set beforehand. Radicals' aren't checked.", "On 16 measured polarisabilities (of hydrides, halides, three metallocenes and OsO4), ωB97M-V is off by a mean of 0.31 Å³ (3.6%), which passes the limit of 6% that was set beforehand, as do its trends. It had no case like this one, so this counts as unchecked."], "vertical_ionisation_energy_eV": {"ωB97M-V": 8.66, "PBE0-D3(BJ)": 8.44, "r²SCAN-D4": 8.31, "B2GP-PLYP-D3(BJ)": 8.61, "CCSD(T)": 8.78}, "Hartree–Fock_orbitals_[binding_eV,kinetic_eV,electrons]": [[9.5, 22.1, 2, "moved to the ionisation energy"], [11.4, 28.9, 4], [11.8, 27.5, 4], [14.4, 26.4, 8], [14.7, 25.1, 6], [15.2, 23.7, 8], [15.6, 22.1, 2], [16.1, 21.0, 2], [18.0, 16.6, 2], [24.9, 32.9, 8], [26.1, 28.2, 4], [304.7, 435.9, 12]], "BEB_cross_section_Å²": {"10 eV": 0.313, "12 eV": 0.927, "15 eV": 2.89, "20 eV": 8.76, "30 eV": 16.9, "50 eV": 23.2, "70 eV": 24.2, "100 eV": 23.2, "200 eV": 17.9, "500 eV": 10.3, "1000 eV": 6.18}, "its_peak": {"eV": 70, "Å²": 24.2}, "BEB_rate_coefficient_for_Maxwellian_electrons_m³_per_s": {"kT = 2 eV": {"value": 6e-16, "with_the_methods'_highest_and_lowest_ionisation_energies": [5.7e-16, 6.9e-16]}, "kT = 3 eV": {"value": 4.7e-15, "with_the_methods'_highest_and_lowest_ionisation_energies": [4.6e-15, 5.1e-15]}, "kT = 5 eV": {"value": 3.1e-14, "with_the_methods'_highest_and_lowest_ionisation_energies": [3.1e-14, 3.3e-14]}, "kT = 10 eV": {"value": 1.7e-13, "with_the_methods'_highest_and_lowest_ionisation_energies": [1.7e-13, 1.7e-13]}}, "on_G₀W₀'s_levels": {"G₀W₀_levels_[binding_eV,kinetic_eV,electrons,make-up]": [[9.0, 22.7, 2, "54% Si 3p, 24% C 2p"], [10.6, 29.6, 4, "70% C 2p"], [11.0, 28.0, 4, "66% C 2p"], [13.5, 27.1, 8, "58% C 2p, 39% H 1s"], [13.8, 25.6, 6, "60% C 2p, 36% H 1s"], [14.3, 23.9, 8, "59% C 2p, 34% H 1s"], [14.7, 21.7, 4, "59% C 2p, 22% H 1s"], [16.3, 17.1, 2, "41% C 2p, 31% Si 3s"], [21.9, 33.8, 8, "52% C 2s, 38% H 1s"], [22.8, 28.3, 4, "48% C 2s, 32% H 1s"], [278.8, 435.5, 12, "99% C 1s", "DFT's"]], "BEB_cross_section_Å²": {"10 eV": 0.214, "12 eV": 1.2, "15 eV": 3.98, "20 eV": 10.7, "30 eV": 19.7, "50 eV": 26.2, "70 eV": 27.0, "100 eV": 25.7, "200 eV": 19.7, "500 eV": 11.2, "1000 eV": 6.7}, "its_peak": {"eV": 67, "Å²": 27.0}, "BEB_rate_coefficient_for_Maxwellian_electrons_m³_per_s": {"kT = 2 eV": 7e-16, "kT = 3 eV": 5.7e-15, "kT = 5 eV": 3.8e-14, "kT = 10 eV": 2e-13}, "agreement": "Its first level, at 8.98 eV, is 4% above ωB97M-V's vertical ionisation energy. Its peak is 12% above that on Hartree–Fock's levels, and its rate at kT = 3 eV is 22% above theirs."}, "in_ωB97M-V": {"dipole_moment_D": 0.0, "mean_polarisability_Å³": 19.6}, "atoms_in_ωB97X-D3(BJ)_Å": "Si 0.000 0.000 0.000; C -1.525 0.366 -1.039; H -2.372 -0.274 -0.742; H -1.327 0.189 -2.109; H -1.842 1.415 -0.924; C 1.408 1.112 -0.565; H 1.642 0.945 -1.629; H 2.325 0.919 0.016; H 1.150 2.176 -0.439; C 0.498 -1.797 -0.252; H 1.395 -2.047 0.335; H -0.309 -2.480 0.059; H 0.721 -2.000 -1.313; C -1.861 -0.733 2.821; Si -0.461 0.387 2.252; C 1.068 0.034 3.288; C -0.971 2.181 2.501; H -2.779 -0.548 2.241; H -2.095 -0.564 3.885; H -1.595 -1.795 2.699; H 1.393 -1.013 3.174; H 0.870 0.211 4.359; H 1.909 0.680 2.990; H -1.193 2.385 3.561; H -1.872 2.423 1.915; H -0.170 2.869 2.186", "run_times": ["ωB97X-D3(BJ) relaxations of a neutral species, with its vibrations, and its single points in four functionals and with spin–orbit coupling, and its ions at that structure, its Hartree–Fock orbitals and its dipole in small fields, in PySCF (26 atoms): 1,339 s on 8 vCPUs (AMD EPYC).", "ωB97X-D3(BJ) single points of a neutral and its cation, with the neutral's Hartree–Fock orbitals and G0W0 levels, in PySCF (26 atoms): 154 s on 8 vCPUs (Intel Xeon)."]}